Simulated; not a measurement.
{"formula": "CdNpO4", "space_group": "Cmmm", "property": "magnetic ordering temperature, exchange couplings and magnons", "method": {"name": "r²SCAN+U (U = 1 eV on Np) fit to collinear orders' energies, with a classical Monte Carlo", "program": "The DFT code and UppASD 6.0.2", "known_error": "Our tests had too few crystals with such spins to give its error."}, "notes": ["These values belong to the calculated collinear order, which may well not be the real one, and another order would have others.", "The couplings are from the energies of collinear orders, with the relaxed crystal held. 18 runs were made, in cells of up to 24 atoms. The k-meshes have 30 to 72 points.", "The Curie–Weiss temperature is much rougher than an ordering temperature, and can have the wrong sign where couplings compete.", "With the same couplings, quantum spins S would have mean-field and Curie–Weiss temperatures (S + 1)/S times as large as these classical ones.", "With a U the couplings and magnons may still be too strong. Classical spins order too low, which can hide that in the temperature.", "The remaining notes are on the crystal's structure and ground state.", "The ground state's moments on neptunium are the spins alone, without the orbital moments that spin–orbit coupling brings. The real moments on neptunium, and their order, may be quite different, or they may vanish.", "With spin–orbit coupling a gap in r²SCAN+U is usually too narrow, so it needn't be nearer the real one than the gap without.", "r²SCAN+U can choose the wrong magnetic order, or give one to a crystal that really has none."], "caution": "Some of these results are doubtful; see the notes after them.", "values": {"neel_temperature_K": null}, "structure": {"cell": {"a": 6.837, "b": 7.048, "c": 3.498}, "sites": [["Cd", "2a", 0, 0, 0], ["Np", "2c", 0.5, 0, 0.5], ["O", "4h", 0.2196, 0, 0.5], ["O", "4i", 0, 0.3187, 0]], "relaxed_in": "r²SCAN+U (U = 1 eV on Np)", "starting_structure": "a calculated one, made by putting other elements into a structure from the Materials Project or the Crystallography Open Database and relaxing it with the learned potential PET-OMat"}, "ground_state": {"method": "r²SCAN+U", "program": "dft", "energy_above_hull_meV_per_atom": 0, "magnetic_order": "antiferromagnetic"}, "notes_on_the_results": {"notes": ["Because of the f moments of Np, none of the figures below is given as a value.", "They are fitted to E = −Σ J e·e over pairs of unit vectors, so a positive J favours parallel spins. There are 6 couplings, out to 7.0 Å, which take in those of longer bonds. Of the couplings, 1 is too small to tell from none, and taken as none. The fit misses the energies by 0.02 meV per spin, where those energies span 6.4 meV per spin. The spins are Np 1.0 μB, by the orders' net moments. Spin–orbit coupling is left out, and the functional describes the f moments of Np badly, so what follows may be far from the truth.", "The chief couplings in meV, each with the first atom's number of such neighbours and how their spins lie: Np–Np −2.73 (2 at 3.50 Å, opposed), −0.01 (4 at 4.91 Å, half opposed), −0.06 (8 at 6.03 Å, half opposed), −0.33 (2 at 6.84 Å, opposed), +0.07 (2 at 7.00 Å, parallel).", "All of one atom's couplings add up to: Np +6.25 meV. In such a sum each counts as positive where it favours this order. In the model, parallel spins lie 6.4 meV per spin above this order, with the structure held.", "Cooled in UppASD, the model ends in a spiral or canted state, 0.01 meV per spin below this order. That gain is 0.4% of the cooled state's energy. In that state the Np–Np pairs at 6.03 Å that are parallel in this order have a mean cosine of −0.14, and the Np–Np pairs at 6.03 Å that are opposed in this order have a mean cosine of −0.17. The gain is under twice what the fit misses its own energies by, so it doesn't show which state is really lower.", "In a classical Monte Carlo (UppASD) the cooled state orders at 8.0 K, against 24 K in mean field. That state isn't the collinear order that was calculated, but is nearly level with it and has no net moment either. In one direction its order has next to no stiffness, since its layers or chains are hardly coupled or since couplings cancel, and a lone layer or chain of such spins never quite orders. So the Monte Carlo's figure is only an estimate: the temperature at which the order spreads across the finite sample that was simulated, or across one of its layers. Whether and where the real crystal orders would depend on its anisotropy and on quantum fluctuations, which are left out. The Curie–Weiss temperature is −25 K for these classical spins."]}, "run_times": {"this_property": ["r²SCAN+U single point, 18 runs (spin-polarised): from 27 s (12 atoms, 60 k-points) to 2.9 min (24 atoms, 30 k-points) on 4 vCPUs (Intel Xeon), summing to 23 min.", "UppASD, classical Heisenberg Monte Carlo temperature scan with the model's ground state and spin waves (2 spins and 18 couplings per cell, supercells of some thousands of spins): 1.7 min on 16 vCPUs (AMD EPYC).", "Together these used 2.0 vCPU-hours."]}}